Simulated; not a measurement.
{"material": "amorphous Al₄₄Ta₄₀Zr₁₆ oxide", "family": "optical oxide films and glasses", "design": {"base": "Al", "second": "Ta", "second_percent": 40, "third": "Zr", "third_percent": 16, "fourth": null, "fourth_percent": 0}, "nominal_atomic_percent": {"Al": 14.77, "O": 66.44, "Ta": 13.42, "Zr": 5.37}, "method": "One cell of this glass, which learned potentials quenched from the melt and DFT then relaxed. One cell's values scatter about the glass's. Springs kept the hot anions from pairing. So fast a quench leaves more disorder than a real glass has, and the composition may really crystallise or unmix. VASP then calculated the cells in r²SCAN+rVV10 at one k-point, without spin. A cell counts as relaxed if no force is over 0.15 eV/Å. A learned potential proposes how the ions follow a strain or a field, and directions in which it slides are pinned. That can leave one cell's modulus a fifth too high. The moduli are Voigt's averages, an upper bound. Neighbours are counted within 1.32 times the cation's usual distance to its three nearest anions, and their means are over the cations. The mean bond length averages each kind of bond's median. The formation energy is from the elements' crystals and molecules, whose runs had their own cutoff and k-meshes, with no correction. The electrons' responses are plain r²SCAN's. The spectrum is of independent electrons on a finer mesh, with the empty bands raised by HSE06's shift. Tauc's line is fitted where α is 30,000 to 200,000 per cm, and no gap is given where it ends well below the cells' lowest transitions. The index is at 633 nm, from ε∞ in a finite field, with that spectrum's dispersion.", "check_against_measurements": {"summary": "Against measurements on dense films and bulk glasses of oxides and oxynitrides, this method's mean error, and its root-mean-square error in a change, were: density 1% low and 5% (45 cases); Young's modulus 18% low and 21% (29 cases); index 1% high and 3% (34 cases); dielectric constant κ 3% low and 37% (76 cases); Tauc gap 13% low and 23% (31 cases, and 1 with no value). Over amorphous materials of all sorts, they were 1% high and 2% for 50 bond lengths, and 1% high and 13% for 53 coordination numbers. No formation energy or thermal conductivity was compared.", "properties": {"density": {"bar": "met", "least_change_taken_as_resolved": "12%"}, "Young's modulus": {"bar": "missed, with an error in a change of 21% (23% among films), against a bar of 11% and 64% for predicting no change", "least_change_taken_as_resolved": "26%"}, "refractive index": {"bar": "missed, with an error in a change of 4.1% among films, against a bar of 3.5% and 19% for predicting no change", "least_change_taken_as_resolved": "7%"}, "dielectric constant κ": {"bar": "missed, with an error in a change of 37% (45% among films), against a bar of 15% and 90% for predicting no change", "least_change_taken_as_resolved": "57%"}, "Tauc gap": {"bar": "missed, with an error in a change of 23%, against a bar of 9% and 39% for predicting no change", "least_change_taken_as_resolved": "26%"}, "mean bond length": {"bar": "missed, with an error in a change of 2.7% among films, against a bar of 2% and 22% for predicting no change", "least_change_taken_as_resolved": "4%"}, "mean coordination number": {"bar": "missed, with an error in a change of 13% (15% among films), against a bar of 10% and 69% for predicting no change", "least_change_taken_as_resolved": "17%"}}}, "atoms_in_the_cell": {"Al": 15, "O": 67, "Ta": 13, "Zr": 6}, "density_g_per_cm3": 5.648, "youngs_modulus_gpa": 105.578, "mean_coordination": 5.235, "mean_bond_length_angstrom": 1.947, "formation_energy_ev_per_atom": -3.189, "bulk_modulus_gpa": 95.241, "shear_modulus_gpa": 40.136, "failures": [], "structure_from_the_learned_potential": {"cubic_cell_side_angstrom": 10.903, "positions_angstrom": {"Al": [[2.746, 2.93, 5.8], [9.347, 9.56, 4.831], [5.976, 10.885, 0.801], [9.026, 4.749, 3.501], [10.293, 9.418, 7.796], [10.588, 2.937, 5.537], [4.238, 5.395, 5.775], [7.209, 9.481, 9.017], [2.136, 10.81, 7.075], [4.601, 0.572, 8.726], [10.622, 7.582, 3.328], [5.086, 9.112, 3.338], [7.149, 4.722, 7.085], [7.285, 3.283, 1.119], [0.495, 4.959, 9.577]], "O": [[10.874, 3.822, 10.838], [5.48, 9.843, 8.398], [1.949, 1.95, 10.812], [5.221, 6.775, 0.313], [7.337, 0.651, 5.191], [3.214, 2.784, 2.201], [1.365, 7.212, 3.888], [0.023, 7.889, 6.893], [3.425, 4.627, 4.391], [7.189, 10.184, 10.64], [9.467, 1.884, 4.654], [6.206, 2.225, 3.791], [2.121, 1.643, 6.784], [5.104, 10.098, 1.971], [1.589, 3.66, 8.743], [4.013, 2.214, 4.771], [8.943, 8.922, 8.864], [8.222, 7.142, 10.854], [4.977, 5.165, 2.515], [8.083, 0.498, 8.691], [2.313, 5.528, 2.006], [0.524, 8.929, 9.441], [6.145, 7.983, 6.375], [0.501, 10.79, 7.752], [1.049, 0.44, 1.891], [9.788, 4.503, 5.165], [10.311, 2.306, 7.167], [10.314, 5.844, 2.996], [2.755, 7.742, 0.408], [1.035, 5.744, 5.834], [7.219, 4.928, 0.703], [5.566, 2.909, 1.401], [9.621, 10.114, 0.476], [7.531, 3.048, 6.786], [9.111, 7.764, 4.668], [8.309, 3.322, 2.652], [5.985, 5.375, 5.83], [0.47, 3.398, 2.542], [3.576, 4.143, 6.837], [5.178, 1.097, 7.082], [2.866, 0.244, 8.677], [8.265, 6.112, 6.57], [1.27, 3.277, 4.951], [3.688, 4.55, 10.69], [4.819, 10.24, 4.706], [4.131, 2.706, 9.021], [10.582, 8.371, 1.746], [6.992, 5.009, 8.795], [7.97, 2.525, 10.608], [4.618, 6.055, 8.449], [10.89, 9.413, 3.955], [2.374, 9.642, 5.876], [4.001, 7.76, 3.017], [3.134, 8.369, 8.387], [7.581, 5.657, 3.763], [6.505, 7.776, 9.022], [6.553, 8.241, 3.783], [10.302, 5.247, 8.183], [9.664, 1.353, 1.72], [10.413, 1.313, 10.061], [8.775, 10.496, 3.381], [9.254, 10.147, 6.439], [7.282, 0.985, 1.595], [4.982, 0.828, 10.492], [3.725, 7.028, 6.156], [0.274, 6.585, 10.405], [2.01, 5.951, 8.878]], "Ta": [[10.218, 6.049, 6.581], [6.755, 6.122, 10.297], [0.375, 2.367, 1.037], [10.474, 10.344, 2.207], [1.919, 7.691, 9.7], [4.628, 3.422, 3.132], [5.415, 0.95, 5.28], [3.435, 4.511, 8.799], [8.613, 0.804, 10.583], [3.865, 6.532, 1.654], [7.213, 6.998, 4.965], [8.058, 1.465, 3.387], [4.98, 7.899, 7.834]], "Zr": [[1.315, 4.988, 3.631], [8.538, 1.375, 6.888], [9.855, 8.125, 10.663], [1.923, 7.779, 5.701], [1.131, 1.652, 8.787], [3.923, 2.533, 0.191]]}}, "structure_relaxed_by_dft": {"cubic_cell_side_angstrom": 10.876, "positions_angstrom": {"Al": [[2.756, 2.929, 5.794], [9.343, 9.518, 4.827], [5.957, 10.841, 0.814], [9.009, 4.73, 3.496], [10.273, 9.384, 7.804], [10.581, 2.927, 5.526], [4.234, 5.385, 5.752], [7.162, 9.482, 8.956], [2.136, 10.771, 7.051], [4.566, 0.654, 8.711], [10.616, 7.549, 3.321], [5.076, 9.134, 3.372], [7.138, 4.685, 6.999], [7.266, 3.304, 1.109], [0.492, 4.949, 9.555]], "O": [[10.842, 3.802, 10.804], [5.418, 9.838, 8.349], [1.94, 1.962, 10.784], [5.182, 6.859, 0.317], [7.348, 0.613, 5.157], [3.199, 2.799, 2.213], [1.385, 7.178, 3.878], [0.025, 7.872, 6.897], [3.412, 4.646, 4.377], [7.136, 10.125, 10.603], [9.475, 1.868, 4.646], [6.239, 2.244, 3.813], [2.142, 1.632, 6.767], [5.044, 10.134, 2.01], [1.593, 3.654, 8.719], [4.034, 2.246, 4.764], [8.896, 8.923, 8.845], [8.17, 7.031, 10.719], [4.976, 5.18, 2.508], [8.018, 0.486, 8.65], [2.327, 5.528, 1.954], [0.478, 8.932, 9.456], [6.117, 7.95, 6.331], [0.502, 10.752, 7.712], [1.071, 0.439, 1.852], [9.747, 4.476, 5.166], [10.304, 2.291, 7.155], [10.3, 5.82, 3.004], [2.73, 7.795, 0.447], [1.039, 5.722, 5.831], [7.034, 4.906, 0.618], [5.571, 2.854, 1.44], [9.536, 10.08, 0.52], [7.525, 3.016, 6.676], [9.111, 7.728, 4.669], [8.302, 3.328, 2.613], [5.972, 5.347, 5.764], [0.465, 3.396, 2.541], [3.612, 4.13, 6.832], [5.229, 1.15, 7.101], [2.847, 0.226, 8.661], [8.234, 6.095, 6.533], [1.286, 3.28, 4.944], [3.779, 4.497, 10.672], [4.822, 10.244, 4.746], [4.072, 2.627, 9.002], [10.534, 8.332, 1.742], [6.927, 4.931, 8.698], [7.983, 2.505, 10.616], [4.622, 6.078, 8.509], [0.021, 9.364, 3.965], [2.392, 9.614, 5.843], [3.997, 7.774, 3.077], [3.046, 8.328, 8.326], [7.57, 5.653, 3.717], [6.475, 7.782, 8.949], [6.572, 8.279, 3.753], [10.267, 5.221, 8.162], [9.659, 1.334, 1.788], [10.391, 1.264, 10.055], [8.789, 10.451, 3.39], [9.231, 10.109, 6.433], [7.289, 0.933, 1.596], [4.989, 0.822, 10.472], [3.715, 6.998, 6.172], [0.247, 6.58, 10.372], [2.036, 5.918, 8.94]], "Ta": [[10.188, 6.028, 6.558], [6.628, 6.096, 10.16], [0.365, 2.346, 1.043], [10.476, 10.305, 2.217], [1.876, 7.692, 9.722], [4.64, 3.43, 3.132], [5.44, 0.986, 5.295], [3.439, 4.486, 8.792], [8.573, 0.766, 10.542], [3.876, 6.575, 1.673], [7.195, 6.992, 4.926], [8.066, 1.45, 3.367], [4.919, 7.924, 7.789]], "Zr": [[1.347, 4.973, 3.591], [8.541, 1.346, 6.844], [9.758, 8.095, 10.647], [1.911, 7.76, 5.699], [1.141, 1.639, 8.772], [3.916, 2.497, 0.227]]}}, "run_times": ["melt and quench on the learned potential PET-MAD-S 1.6 (with VASP's single points, to correct its pressure), 6 runs (98 to 101 atoms): 6,152 to 7,685 s each on 4 vCPUs (AMD EPYC).", "r²SCAN+rVV10 relaxation in VASP, 6 runs (98 to 101 atoms): 234 to 917 s each on 16 vCPUs (AMD EPYC, Intel Xeon).", "r²SCAN response to a field in VASP, 4 runs (98 to 101 atoms): 1,169 to 2,293 s each on 16 vCPUs (AMD EPYC).", "r²SCAN+rVV10 force constants in VASP, 4 runs (98 to 101 atoms): 751 to 1,183 s each on 16 vCPUs (AMD EPYC).", "r²SCAN+rVV10 elastic constants in VASP, 6 runs (98 to 101 atoms): 680 to 1,269 s each on 16 vCPUs (AMD EPYC).", "HSE06 levels in VASP, 4 runs (98 to 101 atoms): 196 to 215 s each on 16 vCPUs (AMD EPYC).", "r²SCAN optical spectrum in VASP, 4 runs (98 to 101 atoms): 619 to 882 s each on 16 vCPUs (AMD EPYC)."]}